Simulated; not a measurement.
{"material": "amorphous Lu₁O₁.₂₉N₀.₁₄ on 4H-SiC", "family": "amorphous insulators on GaN and silicon carbide", "design": {"channel": "4H-SiC", "host": "Lu", "guest": null, "share": 0.5, "nitrogen": 0.1}, "what": "one periodic stack of amorphous Lu₁O₁.₂₉N₀.₁₄ and 4H-SiC(0001), with two interfaces", "formula": "Lu39C120H24N7O60Si120", "method": "Quenched from the melt with the learned potential PET-MAD, and partly relaxed in r²SCAN with the channel's inner planes held. The barriers use this stack's line-up, HSE06 edges for the channel, and dielectric-dependent PBE0 edges for the vibrating glass. The channel is two mirrored halves, whose backs are capped with hydrogen and face each other across a gap.", "check_against_measurements": {"summary": "Barriers for holes were compared with 18 photoemission values from three groups, mostly of simple oxides on GaN. A change of insulator within one group's values was 0.63 eV off, against 1.03 eV for predicting no change, but among the metal oxides alone it was hardly better than predicting no change. Barriers for electrons failed the same check (1.6 eV off, no better than no change), and oxynitrides, the interface's own dipole and the other properties are unchecked.", "properties": {"barrier for holes": {"bar": "missed, with an error in a change of 0.63 eV, where 0.5 was allowed and predicting no change gives 1.03", "least_change_taken_as_resolved": "0.65 eV"}}, "failed": {"barrier for electrons": "an error in a change of 1.63 eV, against a bar of 0.50 and 1.60 for predicting no change"}}, "known_limit": "Against 12 measured cases on GaN and SiC, ten of this method's conduction edges were within about 0.8 eV, as often high as low. MgO's was about 3 eV too low, and that of an oxide of Al and Ti 1.5 eV too high. So a change in the barrier for electrons between insulators was no better than predicting none.", "caveats": ["By our own rule, a cell is partly crystallised if its cations' strongest Bragg peak is over half a perfect crystal's. Glassy ones have 0.15 to 0.4 of it, and some lie between.", "The hybrid's gaps of these glasses can miss those of real films by about 2 eV either way. Silica's is 9.9 eV against a measured 8.9 (Afanas'ev and Stesmans, 2000), and MgO's barriers on GaN are 2.3 eV for holes and 0.1 for electrons, against a measured 1.2 and 2.8 (Supardan and colleagues, 2019)."], "quench_ps": 13.8, "partly_crystallised": false, "strongest_bragg_peak_of_the_cations": 0.295, "barriers_ev": {"electrons": -0.531, "holes": 1.571}, "r2scan_gap_at_one_k_point_ev": 1.292, "largest_force_left_ev_angstrom": 0.267, "structure_from_learned_potential": {"lattice_angstrom": [[9.228, 5.328, 0.0], [-9.228, 5.328, 0.0], [0.0, 0.0, 44.658]], "sites_fractional": [["Si", 0.0014, 0.5033, 0.6151], ["Si", 0.1644, 0.8408, 0.6151], ["Si", 0.9936, 0.0017, 0.6139], ["Si", 0.1649, 0.3351, 0.6144], ["Si", 0.3337, 0.6738, 0.615], ["Si", 0.3346, 0.1739, 0.6135], ["Si", 0.4969, 0.5029, 0.6128], ["Si", 0.6644, 0.8328, 0.6136], ["Si", 0.4983, 0.0079, 0.6133], ["Si", 0.6667, 0.3378, 0.6109], ["Si", 0.8286, 0.6661, 0.6165], ["Si", 0.8311, 0.1706, 0.6138], ["C", 0.1657, 0.6722, 0.6007], ["C", 0.3314, 0.0047, 0.5995], ["C", 0.1648, 0.1683, 0.5999], ["C", 0.3301, 0.5037, 0.5998], ["C", 0.4999, 0.8392, 0.5999], ["C", 0.5003, 0.3377, 0.5986], ["C", 0.6655, 0.6676, 0.5994], ["C", 0.829, 0.002, 0.5993], ["C", 0.6655, 0.1705, 0.5989], ["C", 0.8352, 0.5039, 0.6001], ["C", 0.9955, 0.8341, 0.6005], ["C", 0.9997, 0.3366, 0.5999], ["Si", 0.1664, 0.6676, 0.5581], ["Si", 0.3324, 0.0003, 0.5574], ["Si", 0.1661, 0.1667, 0.5576], ["Si", 0.3324, 0.5008, 0.5576], ["Si", 0.4999, 0.8342, 0.5576], ["Si", 0.5002, 0.3339, 0.5567], ["Si", 0.6669, 0.6671, 0.5575], ["Si", 0.8325, 0.0001, 0.5574], ["Si", 0.6665, 0.1671, 0.5569], ["Si", 0.8338, 0.5008, 0.5575], ["Si", 0.9989, 0.8331, 0.5581], ["Si", 0.0004, 0.3341, 0.5577], ["C", 0.1667, 0.5, 0.5433], ["C", 0.3333, 0.8333, 0.5433], ["C", 0.1667, 1.0, 0.5433], ["C", 0.3333, 0.3333, 0.5433], ["C", 0.5, 0.6667, 0.5433], ["C", 0.5, 0.1667, 0.5433], ["C", 0.6667, 0.5, 0.5433], ["C", 0.8333, 0.8333, 0.5433], ["C", 0.6667, 1.0, 0.5433], ["C", 0.8333, 0.3333, 0.5433], ["C", 0.0, 0.6667, 0.5433], ["C", 0.0, 0.1667, 0.5433], ["Si", 0.1667, 0.5, 0.5009], ["Si", 0.3333, 0.8333, 0.5009], ["Si", 0.1667, 1.0, 0.5009], ["Si", 0.3333, 0.3333, 0.5009], ["Si", 0.5, 0.6667, 0.5009], ["Si", 0.5, 0.1667, 0.5009], ["Si", 0.6667, 0.5, 0.5009], ["Si", 0.8333, 0.8333, 0.5009], ["Si", 0.6667, 1.0, 0.5009], ["Si", 0.8333, 0.3333, 0.5009], ["Si", 0.0, 0.6667, 0.5009], ["Si", 0.0, 0.1667, 0.5009], ["C", 0.1667, 0.6667, 0.4868], ["C", 0.3333, 0.0, 0.4868], ["C", 0.1667, 0.1667, 0.4868], ["C", 0.3333, 0.5, 0.4868], ["C", 0.5, 0.8333, 0.4868], ["C", 0.5, 0.3333, 0.4868], ["C", 0.6667, 0.6667, 0.4868], ["C", 0.8333, 0.0, 0.4868], ["C", 0.6667, 0.1667, 0.4868], ["C", 0.8333, 0.5, 0.4868], ["C", 0.0, 0.8333, 0.4868], ["C", 0.0, 0.3333, 0.4868], ["Si", 0.1667, 0.6667, 0.4445], ["Si", 0.3333, 0.0, 0.4445], ["Si", 0.1667, 0.1667, 0.4445], ["Si", 0.3333, 0.5, 0.4445], ["Si", 0.5, 0.8333, 0.4445], ["Si", 0.5, 0.3333, 0.4445], ["Si", 0.6667, 0.6667, 0.4445], ["Si", 0.8333, 0.0, 0.4445], ["Si", 0.6667, 0.1667, 0.4445], ["Si", 0.8333, 0.5, 0.4445], ["Si", 0.0, 0.8333, 0.4445], ["Si", 0.0, 0.3333, 0.4445], ["C", 1.0, 0.5, 0.4305], ["C", 0.1667, 0.8333, 0.4305], ["C", 0.0, 0.0, 0.4305], ["C", 0.1667, 0.3333, 0.4305], ["C", 0.3333, 0.6667, 0.4305], ["C", 0.3333, 0.1667, 0.4305], ["C", 0.5, 0.5, 0.4305], ["C", 0.6667, 0.8333, 0.4305], ["C", 0.5, 1.0, 0.4305], ["C", 0.6667, 0.3333, 0.4305], ["C", 0.8333, 0.6667, 0.4305], ["C", 0.8333, 0.1667, 0.4305], ["Si", 1.0, 0.5, 0.3881], ["Si", 0.1667, 0.8333, 0.3881], ["Si", 0.0, 0.0, 0.3881], ["Si", 0.1667, 0.3333, 0.3881], ["Si", 0.3333, 0.6667, 0.3881], ["Si", 0.3333, 0.1667, 0.3881], ["Si", 0.5, 0.5, 0.3881], ["Si", 0.6667, 0.8333, 0.3881], ["Si", 0.5, 1.0, 0.3881], ["Si", 0.6667, 0.3333, 0.3881], ["Si", 0.8333, 0.6667, 0.3881], ["Si", 0.8333, 0.1667, 0.3881], ["C", 0.1667, 0.6667, 0.374], ["C", 0.3333, 0.0, 0.374], ["C", 0.1667, 0.1667, 0.374], ["C", 0.3333, 0.5, 0.374], ["C", 0.5, 0.8333, 0.374], ["C", 0.5, 0.3333, 0.374], ["C", 0.6667, 0.6667, 0.374], ["C", 0.8333, 0.0, 0.374], ["C", 0.6667, 0.1667, 0.374], ["C", 0.8333, 0.5, 0.374], ["C", 0.0, 0.8333, 0.374], ["C", 0.0, 0.3333, 0.374], ["H", 0.1667, 0.6667, 0.35], ["H", 0.3333, 0.0, 0.35], ["H", 0.1667, 0.1667, 0.35], ["H", 0.3333, 0.5, 0.35], ["H", 0.5, 0.8333, 0.35], ["H", 0.5, 0.3333, 0.35], ["H", 0.6667, 0.6667, 0.35], ["H", 0.8333, 0.0, 0.35], ["H", 0.6667, 0.1667, 0.35], ["H", 0.8333, 0.5, 0.35], ["H", 0.0, 0.8333, 0.35], ["H", 0.0, 0.3333, 0.35], ["Si", 0.0009, 0.5003, 0.0019], ["Si", 0.1738, 0.8287, 0.9999], ["Si", 0.9993, 0.9936, 0.9988], ["Si", 0.1647, 0.3261, 0.9963], ["Si", 0.3318, 0.6601, 0.0002], ["Si", 0.33, 0.1578, 0.9991], ["Si", 0.4978, 0.4932, 0.0011], ["Si", 0.6619, 0.8317, 0.9984], ["Si", 0.5028, 0.0025, 0.0009], ["Si", 0.6711, 0.3351, 0.9998], ["Si", 0.8315, 0.6652, 0.0001], ["Si", 0.835, 0.1611, 0.9991], ["C", 0.1691, 0.6639, 0.0152], ["C", 0.3342, 0.9973, 0.0145], ["C", 0.165, 0.1622, 0.0129], ["C", 0.3307, 0.4932, 0.0134], ["C", 0.4976, 0.8314, 0.0137], ["C", 0.4989, 0.3268, 0.0134], ["C", 0.6643, 0.6649, 0.0136], ["C", 0.8325, 0.9931, 0.0135], ["C", 0.67, 0.1677, 0.014], ["C", 0.8336, 0.5007, 0.0147], ["C", 0.0032, 0.8294, 0.0128], ["C", 0.0016, 0.3311, 0.0131], ["Si", 0.1674, 0.6666, 0.0569], ["Si", 0.3333, 0.9997, 0.0565], ["Si", 0.1661, 0.1662, 0.0556], ["Si", 0.3321, 0.4983, 0.056], ["Si", 0.4998, 0.833, 0.0562], ["Si", 0.4996, 0.3317, 0.0561], ["Si", 0.6663, 0.6669, 0.0561], ["Si", 0.8332, 0.9986, 0.0559], ["Si", 0.6675, 0.1672, 0.0562], ["Si", 0.8331, 0.5, 0.0567], ["Si", 0.0007, 0.8329, 0.0559], ["Si", 0.0007, 0.3327, 0.0558], ["C", 0.1667, 0.5, 0.0704], ["C", 0.3333, 0.8333, 0.0704], ["C", 0.1667, 1.0, 0.0704], ["C", 0.3333, 0.3333, 0.0704], ["C", 0.5, 0.6667, 0.0704], ["C", 0.5, 0.1667, 0.0704], ["C", 0.6667, 0.5, 0.0704], ["C", 0.8333, 0.8333, 0.0704], ["C", 0.6667, 1.0, 0.0704], ["C", 0.8333, 0.3333, 0.0704], ["C", 0.0, 0.6667, 0.0704], ["C", 0.0, 0.1667, 0.0704], ["Si", 0.1667, 0.5, 0.1128], ["Si", 0.3333, 0.8333, 0.1128], ["Si", 0.1667, 1.0, 0.1128], ["Si", 0.3333, 0.3333, 0.1128], ["Si", 0.5, 0.6667, 0.1128], ["Si", 0.5, 0.1667, 0.1128], ["Si", 0.6667, 0.5, 0.1128], ["Si", 0.8333, 0.8333, 0.1128], ["Si", 0.6667, 1.0, 0.1128], ["Si", 0.8333, 0.3333, 0.1128], ["Si", 0.0, 0.6667, 0.1128], ["Si", 0.0, 0.1667, 0.1128], ["C", 0.1667, 0.6667, 0.1269], ["C", 0.3333, 0.0, 0.1269], ["C", 0.1667, 0.1667, 0.1269], ["C", 0.3333, 0.5, 0.1269], ["C", 0.5, 0.8333, 0.1269], ["C", 0.5, 0.3333, 0.1269], ["C", 0.6667, 0.6667, 0.1269], ["C", 0.8333, 0.0, 0.1269], ["C", 0.6667, 0.1667, 0.1269], ["C", 0.8333, 0.5, 0.1269], ["C", 0.0, 0.8333, 0.1269], ["C", 0.0, 0.3333, 0.1269], ["Si", 0.1667, 0.6667, 0.1692], ["Si", 0.3333, 0.0, 0.1692], ["Si", 0.1667, 0.1667, 0.1692], ["Si", 0.3333, 0.5, 0.1692], ["Si", 0.5, 0.8333, 0.1692], ["Si", 0.5, 0.3333, 0.1692], ["Si", 0.6667, 0.6667, 0.1692], ["Si", 0.8333, 0.0, 0.1692], ["Si", 0.6667, 0.1667, 0.1692], ["Si", 0.8333, 0.5, 0.1692], ["Si", 0.0, 0.8333, 0.1692], ["Si", 0.0, 0.3333, 0.1692], ["C", 1.0, 0.5, 0.1831], ["C", 0.1667, 0.8333, 0.1831], ["C", 0.0, 0.0, 0.1831], ["C", 0.1667, 0.3333, 0.1831], ["C", 0.3333, 0.6667, 0.1831], ["C", 0.3333, 0.1667, 0.1831], ["C", 0.5, 0.5, 0.1831], ["C", 0.6667, 0.8333, 0.1831], ["C", 0.5, 1.0, 0.1831], ["C", 0.6667, 0.3333, 0.1831], ["C", 0.8333, 0.6667, 0.1831], ["C", 0.8333, 0.1667, 0.1831], ["Si", 1.0, 0.5, 0.2255], ["Si", 0.1667, 0.8333, 0.2255], ["Si", 0.0, 0.0, 0.2255], ["Si", 0.1667, 0.3333, 0.2255], ["Si", 0.3333, 0.6667, 0.2255], ["Si", 0.3333, 0.1667, 0.2255], ["Si", 0.5, 0.5, 0.2255], ["Si", 0.6667, 0.8333, 0.2255], ["Si", 0.5, 1.0, 0.2255], ["Si", 0.6667, 0.3333, 0.2255], ["Si", 0.8333, 0.6667, 0.2255], ["Si", 0.8333, 0.1667, 0.2255], ["C", 0.1667, 0.6667, 0.2396], ["C", 0.3333, 0.0, 0.2396], ["C", 0.1667, 0.1667, 0.2396], ["C", 0.3333, 0.5, 0.2396], ["C", 0.5, 0.8333, 0.2396], ["C", 0.5, 0.3333, 0.2396], ["C", 0.6667, 0.6667, 0.2396], ["C", 0.8333, 0.0, 0.2396], ["C", 0.6667, 0.1667, 0.2396], ["C", 0.8333, 0.5, 0.2396], ["C", 0.0, 0.8333, 0.2396], ["C", 0.0, 0.3333, 0.2396], ["H", 0.1667, 0.6667, 0.2636], ["H", 0.3333, 0.0, 0.2636], ["H", 0.1667, 0.1667, 0.2636], ["H", 0.3333, 0.5, 0.2636], ["H", 0.5, 0.8333, 0.2636], ["H", 0.5, 0.3333, 0.2636], ["H", 0.6667, 0.6667, 0.2636], ["H", 0.8333, 0.0, 0.2636], ["H", 0.6667, 0.1667, 0.2636], ["H", 0.8333, 0.5, 0.2636], ["H", 0.0, 0.8333, 0.2636], ["H", 0.0, 0.3333, 0.2636], ["O", 0.1675, 0.8653, 0.6515], ["Lu", 0.2043, 0.9457, 0.8089], ["Lu", 0.8767, 0.3217, 0.8658], ["O", 0.6898, 0.3507, 0.9629], ["Lu", 0.8828, 0.7578, 0.8751], ["O", 0.6525, 0.815, 0.6501], ["O", 0.8074, 0.7838, 0.7148], ["O", 0.7979, 0.2727, 0.7982], ["N", 0.0228, 0.2565, 0.8432], ["Lu", 0.1605, 0.7264, 0.8722], ["N", 0.1563, 0.0891, 0.6996], ["O", 0.0089, 0.5235, 0.9655], ["N", 0.8177, 0.6546, 0.6545], ["O", 0.3629, 0.384, 0.8477], ["Lu", 0.6945, 0.1821, 0.9382], ["Lu", 0.1497, 0.9457, 0.9318], ["O", 0.7449, 0.5972, 0.8417], ["Lu", 0.9835, 0.8483, 0.6814], ["O", 0.1813, 0.4082, 0.7784], ["O", 0.2001, 0.6381, 0.739], ["O", 0.9752, 0.0008, 0.6499], ["Lu", 0.3297, 0.0355, 0.6811], ["O", 0.7343, 0.5805, 0.9032], ["Lu", 0.5825, 0.3412, 0.7406], ["Lu", 0.6856, 0.6829, 0.8057], ["O", 0.8257, 0.1734, 0.6496], ["O", 0.6396, 0.8209, 0.9617], ["O", 0.0701, 0.3728, 0.7055], ["O", 0.6, 0.4291, 0.6975], ["Lu", 0.2133, 0.1132, 0.745], ["O", 0.9197, 0.1375, 0.7576], ["Lu", 0.1725, 0.1753, 0.8548], ["O", 0.4055, 0.9557, 0.7942], ["O", 0.0045, 0.9836, 0.9614], ["O", 0.4168, 0.1145, 0.7315], ["Lu", 0.472, 0.0945, 0.8802], ["Lu", 0.3598, 0.3584, 0.7964], ["O", 0.4646, 0.5926, 0.7957], ["O", 0.1848, 0.1317, 0.8014], ["O", 0.6635, 0.2961, 0.854], ["O", 0.073, 0.8499, 0.8471], ["Lu", 0.1238, 0.4918, 0.8152], ["Lu", 0.3796, 0.5814, 0.8677], ["N", 0.9072, 0.3525, 0.9123], ["Lu", 0.7514, 0.9196, 0.7424], ["O", 0.0106, 0.548, 0.7846], ["Lu", 0.8278, 0.4817, 0.6814], ["Lu", 0.6972, 0.9442, 0.872], ["O", 0.7515, 0.8974, 0.7971], ["O", 0.4599, 0.5164, 0.9044], ["O", 0.7468, 0.0208, 0.7027], ["Lu", 0.1354, 0.4825, 0.9358], ["Lu", 0.5522, 0.9017, 0.6779], ["O", 0.4845, 0.4932, 0.6487], ["Lu", 0.5664, 0.1637, 0.8131], ["Lu", 0.977, 0.1256, 0.9321], ["N", 0.1653, 0.3182, 0.957], ["Lu", 0.5779, 0.4329, 0.8726], ["N", 0.5168, 0.8146, 0.7548], ["Lu", 0.8786, 0.1267, 0.8043], ["Lu", 0.3284, 0.3492, 0.6816], ["O", 0.5663, 0.3476, 0.7928], ["Lu", 0.6369, 0.6526, 0.9375], ["Lu", 0.9867, 0.3646, 0.7485], ["O", 0.2676, 0.6396, 0.9007], ["O", 0.0029, 0.5046, 0.6517], ["Lu", 0.8157, 0.4826, 0.8096], ["O", 0.2997, 0.9174, 0.902], ["O", 0.1998, 0.8305, 0.9632], ["O", 0.4087, 0.5697, 0.7016], ["O", 0.3212, 0.6505, 0.9632], ["O", 0.819, 0.6625, 0.9631], ["Lu", 0.1867, 0.612, 0.6881], ["O", 0.012, 0.6704, 0.7005], ["O", 0.5891, 0.9997, 0.9035], ["Lu", 0.6337, 0.6404, 0.6822], ["O", 0.5019, 0.2645, 0.9058], ["O", 0.2929, 0.6857, 0.8359], ["O", 0.499, 0.0264, 0.6499], ["O", 0.9844, 0.5293, 0.8475], ["Lu", 0.9646, 0.1625, 0.6817], ["Lu", 0.9789, 0.6646, 0.7481], ["N", 0.8363, 0.1454, 0.9619], ["O", 0.318, 0.1392, 0.9623], ["O", 0.0181, 0.7308, 0.907], ["O", 0.496, 0.4819, 0.9642], ["O", 0.6508, 0.0331, 0.8345], ["O", 0.583, 0.743, 0.8521], ["O", 0.3527, 0.1956, 0.6496], ["O", 0.3753, 0.3482, 0.7477], ["O", 0.1463, 0.8878, 0.7612], ["O", 0.364, 0.1005, 0.8415], ["Lu", 0.8637, 0.5295, 0.9329], ["O", 0.8195, 0.4185, 0.7317], ["Lu", 0.5048, 0.8248, 0.8053], ["Lu", 0.3642, 0.5767, 0.7477], ["Lu", 0.3954, 0.8367, 0.9353], ["O", 0.3532, 0.8581, 0.6988], ["O", 0.8624, 0.9299, 0.8949], ["O", 0.1628, 0.3262, 0.651], ["O", 0.799, 0.6246, 0.7769], ["Lu", 0.3532, 0.8789, 0.7458], ["Lu", 0.3524, 0.3116, 0.9329], ["O", 0.3405, 0.6898, 0.651], ["O", 0.508, 0.0138, 0.964], ["O", 0.1723, 0.1429, 0.9035]]}, "structure_after_r2scan": {"lattice_angstrom": [[9.228, 5.328, 0.0], [-9.228, 5.328, 0.0], [0.0, 0.0, 44.658]], "sites_fractional": [["Si", 0.0016, 0.5016, 0.6161], ["Si", 0.1637, 0.839, 0.6152], ["Si", 0.9938, 0.0021, 0.6137], ["Si", 0.1659, 0.3343, 0.6145], ["Si", 0.3305, 0.6689, 0.6144], ["Si", 0.3333, 0.1707, 0.6136], ["Si", 0.4958, 0.5029, 0.6126], ["Si", 0.6622, 0.8334, 0.6139], ["Si", 0.495, 0.006, 0.6126], ["Si", 0.6648, 0.3357, 0.6052], ["Si", 0.8282, 0.6682, 0.6172], ["Si", 0.8297, 0.1665, 0.6142], ["C", 0.1634, 0.67, 0.6009], ["C", 0.3294, 0.0029, 0.5993], ["C", 0.1651, 0.1679, 0.6], ["C", 0.3295, 0.5013, 0.5993], ["C", 0.4977, 0.8378, 0.6001], ["C", 0.4984, 0.3364, 0.5985], ["C", 0.6644, 0.6682, 0.6], ["C", 0.8281, 0.0008, 0.5993], ["C", 0.6655, 0.1688, 0.5987], ["C", 0.834, 0.503, 0.6011], ["C", 0.9954, 0.834, 0.6008], ["C", 0.9982, 0.3342, 0.601], ["Si", 0.166, 0.6671, 0.5582], ["Si", 0.3315, 0.9995, 0.5573], ["Si", 0.1661, 0.1663, 0.5577], ["Si", 0.3322, 0.5004, 0.5575], ["Si", 0.4993, 0.8337, 0.5577], ["Si", 0.499, 0.3336, 0.5561], ["Si", 0.6669, 0.6678, 0.5577], ["Si", 0.8325, 0.9999, 0.5574], ["Si", 0.6668, 0.1663, 0.5562], ["Si", 0.8344, 0.5013, 0.5571], ["Si", 0.9988, 0.8333, 0.5582], ["Si", 0.0004, 0.3336, 0.5581], ["C", 0.1667, 0.5, 0.5433], ["C", 0.3333, 0.8333, 0.5433], ["C", 0.1667, 1.0, 0.5433], ["C", 0.3333, 0.3333, 0.5433], ["C", 0.5, 0.6667, 0.5433], ["C", 0.5, 0.1667, 0.5433], ["C", 0.6667, 0.5, 0.5433], ["C", 0.8333, 0.8333, 0.5433], ["C", 0.6667, 1.0, 0.5433], ["C", 0.8333, 0.3333, 0.5433], ["C", 0.0, 0.6667, 0.5433], ["C", 0.0, 0.1667, 0.5433], ["Si", 0.1667, 0.5, 0.5009], ["Si", 0.3333, 0.8333, 0.5009], ["Si", 0.1667, 1.0, 0.5009], ["Si", 0.3333, 0.3333, 0.5009], ["Si", 0.5, 0.6667, 0.5009], ["Si", 0.5, 0.1667, 0.5009], ["Si", 0.6667, 0.5, 0.5009], ["Si", 0.8333, 0.8333, 0.5009], ["Si", 0.6667, 1.0, 0.5009], ["Si", 0.8333, 0.3333, 0.5009], ["Si", 0.0, 0.6667, 0.5009], ["Si", 0.0, 0.1667, 0.5009], ["C", 0.1667, 0.6667, 0.4868], ["C", 0.3333, 0.0, 0.4868], ["C", 0.1667, 0.1667, 0.4868], ["C", 0.3333, 0.5, 0.4868], ["C", 0.5, 0.8333, 0.4868], ["C", 0.5, 0.3333, 0.4868], ["C", 0.6667, 0.6667, 0.4868], ["C", 0.8333, 0.0, 0.4868], ["C", 0.6667, 0.1667, 0.4868], ["C", 0.8333, 0.5, 0.4868], ["C", 0.0, 0.8333, 0.4868], ["C", 0.0, 0.3333, 0.4868], ["Si", 0.1667, 0.6667, 0.4445], ["Si", 0.3333, 0.0, 0.4445], ["Si", 0.1667, 0.1667, 0.4445], ["Si", 0.3333, 0.5, 0.4445], ["Si", 0.5, 0.8333, 0.4445], ["Si", 0.5, 0.3333, 0.4445], ["Si", 0.6667, 0.6667, 0.4445], ["Si", 0.8333, 0.0, 0.4445], ["Si", 0.6667, 0.1667, 0.4445], ["Si", 0.8333, 0.5, 0.4445], ["Si", 0.0, 0.8333, 0.4445], ["Si", 0.0, 0.3333, 0.4445], ["C", 1.0, 0.5, 0.4305], ["C", 0.1667, 0.8333, 0.4305], ["C", 0.0, 0.0, 0.4305], ["C", 0.1667, 0.3333, 0.4305], ["C", 0.3333, 0.6667, 0.4305], ["C", 0.3333, 0.1667, 0.4305], ["C", 0.5, 0.5, 0.4305], ["C", 0.6667, 0.8333, 0.4305], ["C", 0.5, 1.0, 0.4305], ["C", 0.6667, 0.3333, 0.4305], ["C", 0.8333, 0.6667, 0.4305], ["C", 0.8333, 0.1667, 0.4305], ["Si", 1.0, 0.5, 0.3881], ["Si", 0.1667, 0.8333, 0.3881], ["Si", 0.0, 0.0, 0.3881], ["Si", 0.1667, 0.3333, 0.3881], ["Si", 0.3333, 0.6667, 0.3881], ["Si", 0.3333, 0.1667, 0.3881], ["Si", 0.5, 0.5, 0.3881], ["Si", 0.6667, 0.8333, 0.3881], ["Si", 0.5, 1.0, 0.3881], ["Si", 0.6667, 0.3333, 0.3881], ["Si", 0.8333, 0.6667, 0.3881], ["Si", 0.8333, 0.1667, 0.3881], ["C", 0.1667, 0.6667, 0.374], ["C", 0.3333, 0.0, 0.374], ["C", 0.1667, 0.1667, 0.374], ["C", 0.3333, 0.5, 0.374], ["C", 0.5, 0.8333, 0.374], ["C", 0.5, 0.3333, 0.374], ["C", 0.6667, 0.6667, 0.374], ["C", 0.8333, 0.0, 0.374], ["C", 0.6667, 0.1667, 0.374], ["C", 0.8333, 0.5, 0.374], ["C", 0.0, 0.8333, 0.374], ["C", 0.0, 0.3333, 0.374], ["H", 0.1667, 0.6667, 0.35], ["H", 0.3333, 0.0, 0.35], ["H", 0.1667, 0.1667, 0.35], ["H", 0.3333, 0.5, 0.35], ["H", 0.5, 0.8333, 0.35], ["H", 0.5, 0.3333, 0.35], ["H", 0.6667, 0.6667, 0.35], ["H", 0.8333, 0.0, 0.35], ["H", 0.6667, 0.1667, 0.35], ["H", 0.8333, 0.5, 0.35], ["H", 0.0, 0.8333, 0.35], ["H", 0.0, 0.3333, 0.35], ["Si", 0.0034, 0.5012, 0.0022], ["Si", 0.1762, 0.8295, 0.0001], ["Si", 0.0023, 0.9938, 0.9991], ["Si", 0.1686, 0.3275, 0.9965], ["Si", 0.3338, 0.6616, 0.0006], ["Si", 0.333, 0.1587, 0.9996], ["Si", 0.5011, 0.4953, 0.0011], ["Si", 0.6632, 0.8321, 0.9986], ["Si", 0.5048, 0.0037, 0.0008], ["Si", 0.6732, 0.3355, 0.9997], ["Si", 0.8339, 0.666, 0.0004], ["Si", 0.838, 0.1623, 0.999], ["C", 0.1708, 0.6645, 0.0154], ["C", 0.3366, 0.9982, 0.0147], ["C", 0.1674, 0.1627, 0.013], ["C", 0.3338, 0.4949, 0.0134], ["C", 0.4996, 0.8327, 0.0137], ["C", 0.5014, 0.3283, 0.0134], ["C", 0.6667, 0.6661, 0.0137], ["C", 0.8347, 0.9937, 0.0133], ["C", 0.6722, 0.1682, 0.0139], ["C", 0.8354, 0.501, 0.0147], ["C", 0.0053, 0.8299, 0.013], ["C", 0.004, 0.332, 0.0131], ["Si", 0.1677, 0.6667, 0.0569], ["Si", 0.3338, 0.9998, 0.0566], ["Si", 0.1664, 0.1663, 0.0557], ["Si", 0.3325, 0.4984, 0.056], ["Si", 0.4999, 0.8332, 0.0562], ["Si", 0.5, 0.3318, 0.0561], ["Si", 0.6667, 0.6671, 0.0562], ["Si", 0.8335, 0.9985, 0.0558], ["Si", 0.6678, 0.1673, 0.0561], ["Si", 0.8333, 0.5, 0.0566], ["Si", 0.0011, 0.8328, 0.0559], ["Si", 0.0011, 0.3327, 0.0557], ["C", 0.1667, 0.5, 0.0704], ["C", 0.3333, 0.8333, 0.0704], ["C", 0.1667, 1.0, 0.0704], ["C", 0.3333, 0.3333, 0.0704], ["C", 0.5, 0.6667, 0.0704], ["C", 0.5, 0.1667, 0.0704], ["C", 0.6667, 0.5, 0.0704], ["C", 0.8333, 0.8333, 0.0704], ["C", 0.6667, 1.0, 0.0704], ["C", 0.8333, 0.3333, 0.0704], ["C", 0.0, 0.6667, 0.0704], ["C", 0.0, 0.1667, 0.0704], ["Si", 0.1667, 0.5, 0.1128], ["Si", 0.3333, 0.8333, 0.1128], ["Si", 0.1667, 1.0, 0.1128], ["Si", 0.3333, 0.3333, 0.1128], ["Si", 0.5, 0.6667, 0.1128], ["Si", 0.5, 0.1667, 0.1128], ["Si", 0.6667, 0.5, 0.1128], ["Si", 0.8333, 0.8333, 0.1128], ["Si", 0.6667, 1.0, 0.1128], ["Si", 0.8333, 0.3333, 0.1128], ["Si", 0.0, 0.6667, 0.1128], ["Si", 0.0, 0.1667, 0.1128], ["C", 0.1667, 0.6667, 0.1269], ["C", 0.3333, 0.0, 0.1269], ["C", 0.1667, 0.1667, 0.1269], ["C", 0.3333, 0.5, 0.1269], ["C", 0.5, 0.8333, 0.1269], ["C", 0.5, 0.3333, 0.1269], ["C", 0.6667, 0.6667, 0.1269], ["C", 0.8333, 0.0, 0.1269], ["C", 0.6667, 0.1667, 0.1269], ["C", 0.8333, 0.5, 0.1269], ["C", 0.0, 0.8333, 0.1269], ["C", 0.0, 0.3333, 0.1269], ["Si", 0.1667, 0.6667, 0.1692], ["Si", 0.3333, 0.0, 0.1692], ["Si", 0.1667, 0.1667, 0.1692], ["Si", 0.3333, 0.5, 0.1692], ["Si", 0.5, 0.8333, 0.1692], ["Si", 0.5, 0.3333, 0.1692], ["Si", 0.6667, 0.6667, 0.1692], ["Si", 0.8333, 0.0, 0.1692], ["Si", 0.6667, 0.1667, 0.1692], ["Si", 0.8333, 0.5, 0.1692], ["Si", 0.0, 0.8333, 0.1692], ["Si", 0.0, 0.3333, 0.1692], ["C", 1.0, 0.5, 0.1831], ["C", 0.1667, 0.8333, 0.1831], ["C", 0.0, 0.0, 0.1831], ["C", 0.1667, 0.3333, 0.1831], ["C", 0.3333, 0.6667, 0.1831], ["C", 0.3333, 0.1667, 0.1831], ["C", 0.5, 0.5, 0.1831], ["C", 0.6667, 0.8333, 0.1831], ["C", 0.5, 1.0, 0.1831], ["C", 0.6667, 0.3333, 0.1831], ["C", 0.8333, 0.6667, 0.1831], ["C", 0.8333, 0.1667, 0.1831], ["Si", 1.0, 0.5, 0.2255], ["Si", 0.1667, 0.8333, 0.2255], ["Si", 0.0, 0.0, 0.2255], ["Si", 0.1667, 0.3333, 0.2255], ["Si", 0.3333, 0.6667, 0.2255], ["Si", 0.3333, 0.1667, 0.2255], ["Si", 0.5, 0.5, 0.2255], ["Si", 0.6667, 0.8333, 0.2255], ["Si", 0.5, 1.0, 0.2255], ["Si", 0.6667, 0.3333, 0.2255], ["Si", 0.8333, 0.6667, 0.2255], ["Si", 0.8333, 0.1667, 0.2255], ["C", 0.1667, 0.6667, 0.2396], ["C", 0.3333, 0.0, 0.2396], ["C", 0.1667, 0.1667, 0.2396], ["C", 0.3333, 0.5, 0.2396], ["C", 0.5, 0.8333, 0.2396], ["C", 0.5, 0.3333, 0.2396], ["C", 0.6667, 0.6667, 0.2396], ["C", 0.8333, 0.0, 0.2396], ["C", 0.6667, 0.1667, 0.2396], ["C", 0.8333, 0.5, 0.2396], ["C", 0.0, 0.8333, 0.2396], ["C", 0.0, 0.3333, 0.2396], ["H", 0.1667, 0.6667, 0.2636], ["H", 0.3333, 0.0, 0.2636], ["H", 0.1667, 0.1667, 0.2636], ["H", 0.3333, 0.5, 0.2636], ["H", 0.5, 0.8333, 0.2636], ["H", 0.5, 0.3333, 0.2636], ["H", 0.6667, 0.6667, 0.2636], ["H", 0.8333, 0.0, 0.2636], ["H", 0.6667, 0.1667, 0.2636], ["H", 0.8333, 0.5, 0.2636], ["H", 0.0, 0.8333, 0.2636], ["H", 0.0, 0.3333, 0.2636], ["O", 0.1692, 0.8627, 0.6518], ["Lu", 0.2216, 0.9603, 0.8093], ["Lu", 0.8925, 0.3311, 0.8664], ["O", 0.6929, 0.3508, 0.9627], ["Lu", 0.8968, 0.7628, 0.8753], ["O", 0.6521, 0.826, 0.651], ["O", 0.8002, 0.8073, 0.7109], ["O", 0.8204, 0.2413, 0.7928], ["N", 0.0433, 0.2671, 0.8457], ["Lu", 0.1726, 0.7283, 0.8731], ["N", 0.1627, 0.098, 0.6991], ["O", 0.0138, 0.5241, 0.9659], ["N", 0.8205, 0.6599, 0.6552], ["O", 0.3803, 0.3894, 0.8484], ["Lu", 0.6992, 0.1836, 0.9373], ["Lu", 0.1635, 0.9505, 0.9323], ["O", 0.7564, 0.6061, 0.8409], ["Lu", 0.9878, 0.8578, 0.681], ["O", 0.1786, 0.3929, 0.7792], ["O", 0.2233, 0.6596, 0.7412], ["O", 0.9773, 0.0061, 0.6498], ["Lu", 0.3372, 0.0303, 0.6812], ["O", 0.7453, 0.585, 0.9026], ["Lu", 0.587, 0.3333, 0.7385], ["Lu", 0.703, 0.7019, 0.806], ["O", 0.812, 0.1546, 0.6506], ["O", 0.6385, 0.8201, 0.9617], ["O", 0.0785, 0.3801, 0.7076], ["O", 0.6107, 0.4411, 0.698], ["Lu", 0.1777, 0.1159, 0.7459], ["O", 0.9744, 0.1168, 0.7554], ["Lu", 0.1942, 0.1816, 0.8573], ["O", 0.4186, 0.9636, 0.7933], ["O", 0.0109, 0.9842, 0.9616], ["O", 0.4603, 0.1168, 0.7251], ["Lu", 0.4865, 0.087, 0.8765], ["Lu", 0.3843, 0.3537, 0.798], ["O", 0.476, 0.5837, 0.7962], ["O", 0.1725, 0.1329, 0.805], ["O", 0.6916, 0.3131, 0.849], ["O", 0.0952, 0.8596, 0.8478], ["Lu", 0.136, 0.4901, 0.816], ["Lu", 0.391, 0.5814, 0.8687], ["N", 0.9135, 0.3608, 0.9125], ["Lu", 0.7639, 0.9324, 0.7421], ["O", 0.0162, 0.5334, 0.7845], ["Lu", 0.8452, 0.5021, 0.6843], ["Lu", 0.7177, 0.9526, 0.8687], ["O", 0.7775, 0.9262, 0.8086], ["O", 0.4716, 0.5145, 0.9045], ["O", 0.7762, 0.0759, 0.7093], ["Lu", 0.1431, 0.4847, 0.9367], ["Lu", 0.6095, 0.9662, 0.677], ["O", 0.4854, 0.4915, 0.6485], ["Lu", 0.5975, 0.1685, 0.8095], ["Lu", 0.9832, 0.1259, 0.933], ["N", 0.1734, 0.3194, 0.957], ["Lu", 0.5915, 0.4321, 0.8722], ["N", 0.5378, 0.8172, 0.7589], ["Lu", 0.9567, 0.1397, 0.803], ["Lu", 0.3348, 0.3437, 0.6818], ["O", 0.5946, 0.3558, 0.7903], ["Lu", 0.6467, 0.6579, 0.9373], ["Lu", 0.9744, 0.3482, 0.7498], ["O", 0.2782, 0.64, 0.9011], ["O", 0.9991, 0.5002, 0.6529], ["Lu", 0.828, 0.4925, 0.81], ["O", 0.3157, 0.9219, 0.9014], ["O", 0.2045, 0.8318, 0.9636], ["O", 0.4046, 0.5591, 0.7038], ["O", 0.3248, 0.6533, 0.9636], ["O", 0.8224, 0.664, 0.9634], ["Lu", 0.2103, 0.6204, 0.6892], ["O", 0.0271, 0.6889, 0.7025], ["O", 0.6087, 0.9991, 0.9032], ["Lu", 0.6284, 0.6445, 0.6815], ["O", 0.5203, 0.2604, 0.9038], ["O", 0.3035, 0.686, 0.8358], ["O", 0.5018, 0.0371, 0.6487], ["O", 0.9986, 0.5362, 0.8471], ["Lu", 0.984, 0.1776, 0.6819], ["Lu", 0.0149, 0.6772, 0.7504], ["N", 0.8418, 0.149, 0.9617], ["O", 0.3253, 0.1413, 0.9627], ["O", 0.0299, 0.7337, 0.9072], ["O", 0.5037, 0.4876, 0.9642], ["O", 0.5965, 0.0176, 0.8413], ["O", 0.5902, 0.7453, 0.8526], ["O", 0.3566, 0.1922, 0.6497], ["O", 0.3769, 0.329, 0.7496], ["O", 0.1677, 0.9087, 0.7608], ["O", 0.3826, 0.1268, 0.8386], ["Lu", 0.8705, 0.532, 0.9335], ["O", 0.8314, 0.4284, 0.7329], ["Lu", 0.5048, 0.8271, 0.8092], ["Lu", 0.3702, 0.5761, 0.7499], ["Lu", 0.4132, 0.839, 0.9352], ["O", 0.3897, 0.862, 0.6972], ["O", 0.8759, 0.9332, 0.8944], ["O", 0.166, 0.3261, 0.6514], ["O", 0.8434, 0.6626, 0.7803], ["Lu", 0.3863, 0.8952, 0.7448], ["Lu", 0.3662, 0.3134, 0.9334], ["O", 0.3306, 0.6686, 0.6501], ["O", 0.5128, 0.0162, 0.9638], ["O", 0.1877, 0.1468, 0.9048]]}, "definitions": "The barrier for holes is the channel's valence edge less the insulator's, and that for electrons is the insulator's conduction edge less the channel's. By our own rule, the glass's valence edge passes over one filled level for every 20 anions, which in oxides usually puts it 0.2 to 0.7 eV under the highest, and with nitrogen can put it further. Its conduction edge passes over up to as many empty levels that are spread over fewer than ten atoms.", "run_times": ["r²SCAN and HSE06 on the channel's crystal (8 atoms): 8 s on 16 vCPUs (Intel Xeon).", "melt, quench and vibrations of the glass with PET-MAD, 6 runs (102 atoms): 1,807 to 3,813 s each on 4 vCPUs (AMD EPYC).", "r²SCAN relaxation of the glass in the DFT code, 6 runs (102 atoms): 217 to 695 s each on 16 vCPUs (AMD EPYC).", "levels of the glass in the DFT code, once with HSE06 and twice with dielectric-dependent PBE0, 6 runs (102 atoms): 584 to 1,230 s each on 16 vCPUs (AMD EPYC, Intel Xeon).", "melt and quench of the insulator on the channel with PET-MAD, 10 runs (274 atoms): 590 to 1,756 s each on 16 vCPUs (AMD EPYC, Intel Xeon).", "r²SCAN relaxation of the stack in the DFT code, 10 runs (370 atoms): 278 to 887 s each on 16 vCPUs (AMD EPYC, Intel Xeon)."]}